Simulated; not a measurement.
{"formula": "Ti4Fe3Co2", "space_group": "P-3m1", "property": "magnetic ground state among collinear orders", "method": {"name": "r²SCAN", "program": "dft", "known_error": "On metals of V to Ni other than oxides and halides in our tests, it told rightly whether a magnet has a net moment or is an antiferromagnet in 82 of 96, made strong magnets' net moments 14% too large on average, and gave moments to 13 of 22 that have no magnetic order. Its competing phases and elements may have used any of our builds. Put on one zero, their energies agreed within 0.13 meV per atom in nine of ten, but about one magnetic run in fifty ended in another state."}, "notes": ["The moments are spins alone, and a site's is that within a sphere whose radius is about 0.4 of its atom's shortest bond.", "A label such as Ti1 counts that element's sites, in the structure's order.", "The polarisation is averaged over about 0.1 eV.", "Moments that are too large can reverse the polarisation's sign, as they do in iron.", "r²SCAN puts the magnetic metals Cr, Fe and Co too low in energy beside many of their compounds, so one that has been made can seem unstable, most of all where that element is among its competing phases.", "In our tests r²SCAN made most magnetic metals' net moments too large, a few by over half. A weak moment can be several times too large, and even a large one may not be real."], "caution": "Some of these results are doubtful; see the notes after them.", "structure": {"cell": {"a": 4.193, "c": 7.847}, "sites": [["Ti", "2c", 0, 0, 0.3269], ["Ti", "2d", "1/3", "2/3", 0.1068], ["Fe", "1a", 0, 0, 0], ["Fe", "2d", "1/3", "2/3", 0.4563], ["Co", "2d", "1/3", "2/3", 0.7759]], "relaxed_in": "r²SCAN", "starting_structure": "a calculated one from the Alexandria database"}, "values": {"magnetic_order": "ferrimagnetic", "kind_of_order_is_decided_in_this_method": true, "net_moment_μB_per_formula_unit": 5.36, "magnetisation_T": 0.52, "site_moments_μB": {"Ti1": -0.73, "Ti2": -0.51, "Fe1": 1.46, "Fe2": 2.58, "Co": 1.48}, "spin_polarisation_at_fermi_level_percent": 49, "list_of_orders": [{"order": "parallel spins on Fe1, Fe2 and Co with Ti1 and Ti2 opposed", "energy_meV_per_magnetic_atom": 0}, {"order": "spins opposed in none of the Co–Fe2 pairs at 2.51 Å, 1/3 of the Fe2–Fe2 pairs at 2.52 Å and 2/3 of the Co–Co pairs at 4.27 Å", "energy_meV_per_magnetic_atom": 144}, {"order": "spins opposed in all of the Co–Fe2 pairs at 2.51 Å, none of the Fe2–Fe2 pairs at 2.52 Å and none of the Co–Co pairs at 4.27 Å", "energy_meV_per_magnetic_atom": 152}]}, "ground_state": {"method": "r²SCAN", "program": "dft", "energy_above_hull_meV_per_atom": 49}, "notes_on_the_results": {"notes": ["By their coarse meshes of k-points, the list's energies can be several meV off.", "This is the lowest state found from 25 collinear starts. The list's distances and energies, per Fe or Co atom, are from rougher runs with fewer k-points, on the structure relaxed from parallel spins. With the two compared states relaxed and with the full k-points, the best other state whose large spins aren't parallel lies 131 meV per Fe or Co atom higher. The list leaves out further states, from +161 up."]}}